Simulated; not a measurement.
{"formula": "Na3PaPu2Se6", "space_group": "C2/m", "property": "orbital make-up of the electronic states", "method": {"name": "r²SCAN+rVV10, with Löwdin's projections of the states", "program": "our DFT code", "known_error": "In our tests on 61 crystals, our DFT code and VASP agreed within 0.05 eV on a centre and 1 point on a share nine times in ten, but another choice of orbitals often changes a share by 10 to 60% of itself, and typically moves a centre by 0.1 eV, or by 0.3 for an early metal's d and 0.7 for a metal's p."}, "notes": ["Our DFT code projects the states on free atoms' orbitals, made orthogonal by Löwdin's method, and our own script averages over energy, so counts and shares are approximate.", "A shell's centre is the mean energy of the middle 80% of its filled states, over all its element's atoms, and its marks are the means around their 10% and 90% points. Its count includes its share of the bonds, so a formally empty shell has one too.", "Energies are from the Fermi level, and states are counted down to −12 eV, or −17 for Pa 6d, Pu 6d and Se 4p. A shell may have gaps between its marks, so its centre is a mean and needn't be a level. Weight in a distant band can pull a mark far out, and the centre too.", "In reality the 5f states of Pa and Pu are much changed by spin–orbit coupling and by correlation, which are left out, so their figures are only a rough guide.", "Densities of states are of both spins, and are converged to about 5%, except beside narrow peaks and in dips. Those at the Fermi level are averaged over about 0.1 eV, so beside a steep edge they take in its tail.", "The rest of the states lies in shells that aren't named, such as most elements' outer s, or in no orbital, as between the atoms. Most metals' empty p shells aren't projected on, so their neighbours' counts and shares take in part of that weight.", "The d shells of Pa and Pu are wide enough to take in part of the neighbours' states, so their weight in the filled states and at the Fermi level can be too high.", "These states are calculated without spin–orbit coupling, which would split Se 4p.", "The remaining notes are on the crystal's structure and ground state.", "Few compounds of Pa have been made, so a missing competing phase is likelier than usual.", "A partly filled 5f shell has several states in r²SCAN, and a calculation can end in one that is up to 0.1 eV per atom above the lowest, with another gap and another ranking of the magnetic orders.", "The ground state's moments on protactinium and plutonium are the spins alone, without the orbital moments that spin–orbit coupling brings. The real moments on protactinium and plutonium, and their order, may be quite different, or they may vanish.", "r²SCAN puts the filled 5f levels of protactinium and plutonium too high and the empty ones too low, which can close a gap, and then makes its magnetic order unreliable.", "r²SCAN+rVV10 can give a metal moments that are too large, or that the real one lacks, and can choose the wrong order."], "caution": "The crystal's structure or ground state is in some doubt; see the notes after the results.", "values": {"filled_shells": {"Pa 6d": {"electrons_per_atom": 2.4, "centre_eV": null, "lower_mark_eV": null, "upper_mark_eV": -2.7}, "Pa 5f": {"electrons_per_atom": 1.8, "centre_eV": -1.38, "lower_mark_eV": -3.5, "upper_mark_eV": -0.3}, "Pu 6d": {"electrons_per_atom": 1.9, "centre_eV": null, "lower_mark_eV": null, "upper_mark_eV": -2.8}, "Pu 5f": {"electrons_per_atom": 5.5, "centre_eV": -0.91, "lower_mark_eV": -2.0, "upper_mark_eV": -0.3}, "Se 4p": {"electrons_per_atom": 4.6, "centre_eV": -3.65, "lower_mark_eV": -4.8, "upper_mark_eV": -2.8}}, "states_at_the_fermi_level_per_eV_per_atom": 0.7, "mean_states_per_eV_per_atom_in_ranges_from_the_fermi_level": {"−1.5 to 0 eV": 0.67, "−0.3 to 0 eV": 0.29, "0 to 0.3 eV": 0.37, "0 to 1.5 eV": 1.0}, "shares_at_the_fermi_level_percent": {"Pu 5f": 80, "Pa 5f": 9, "Pu 6d": 4, "Pa 6d": 4, "Se 4p": 2, "the rest": 1}, "states_at_the_fermi_level_per_eV_per_atom_of_its_element": {"Pa 6d": 0.3, "Pa 5f": 0.77, "Pu 6d": 0.16, "Pu 5f": 3.39, "Se 4p": 0.027}}, "structure": {"cell": {"a": 7.297, "b": 12.716, "c": 7.267, "beta": 109.76}, "sites": [["Na", "2a", 0, 0, 0], ["Na", "4g", 0, 0.3316, 0], ["Pa", "2d", 0, 0.5, 0.5], ["Pu", "4h", 0, 0.1666, 0.5], ["Se", "4i", 0.2527, 0, 0.7367], ["Se", "8j", 0.2417, 0.3375, 0.739]], "relaxed_in": "r²SCAN+rVV10", "starting_structure": "a calculated one from the Alexandria database"}, "ground_state": {"method": "r²SCAN+rVV10", "program": "our DFT code", "energy_above_hull_meV_per_atom": 2, "magnetic_order": "ferromagnetic", "kind_of_order_is_decided_in_this_method": false}, "notes_on_the_results": {"notes": ["Part of Pa 6d lies far down, among the s bands, which pull its lower mark down to −13.7 eV, and can pull its centre too, which comes out at −5.12 eV, so neither is given as a value.", "Part of Pu 6d lies far down, among the s bands, which pull its lower mark down to −13.7 eV, and can pull its centre too, which comes out at −5.38 eV, so neither is given as a value.", "Within 1.5 eV of the Fermi level the density of states, per eV and atom and averaged over about 0.1 eV, is highest (2.08) at +1.25 eV. It stays above half of that from +0.98 to +1.48 eV. Within 1.5 eV of the Fermi level it is lowest (0.076) at −0.25 eV.", "The remaining notes are on the crystal's structure and ground state.", "The magnetic order is undecided, since the lowest states are too close to rank with confidence."]}, "run_times": {"this_property": ["Our DFT code, r²SCAN+rVV10 single point with density of states (12 atoms, 180 k-points, 1,210-point k-mesh for the density of states, spin-polarised): 11 min on 16 vCPUs (Intel Xeon)."]}}